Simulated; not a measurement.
{"series": "Responses to fields and strains: Fluorite oxides with 2 C on cation sites, in a cell of 32 formula units, stress-free", "what_changes": "the host", "about": "These values are gathered from the members' own records, and the series may have further members that aren't given here. A pair of members is compared in the methods that have both. The methods disagree on it if two put it in opposite orders, each by more than any stated margin, and it's otherwise too close to tell if one is within that margin. Signs are counted likewise. A percentage is null where the mean size is within the margin. Agreement between methods doesn't show that they're right.", "quantities": [{"quantity": "the polar phase's mean static permittivity", "methods_and_checks": ["DFT, for one domain at 0 K, from structures that the learned potential PET-MAD proposed. Each functional has its own relaxations. Against measurements, the static permittivity of stress-free cells in r²SCAN+rVV10 had errors of −31 to +145% (8 values) in HfO2 and its alloys and −11 to +27% (6 values) in ZrO2 and its alloys."], "members": [{"member": "Hf0.5Zr0.5O2", "r²SCAN+rVV10": 21.5, "r²SCAN": 22.2, "PBEsol": 22.7, "LDA": 21.4, "HSE06": 21.5}, {"member": "HfO2", "r²SCAN+rVV10": 19.8, "r²SCAN": 20.5, "PBEsol": 21.0, "LDA": 19.9, "HSE06": 19.8}, {"member": "ZrO2", "r²SCAN+rVV10": 23.6, "r²SCAN": 24.4, "PBEsol": 24.8, "LDA": 23.2, "HSE06": 23.6}], "agreement": {"margin": 0.2, "all methods": {"on_each_member's_sign": {"agree": 3, "disagree": 0}, "on_each_pair's_order": {"agree": 3, "disagree": 0}}, "r²SCAN against r²SCAN+rVV10": {"on_each_member's_sign": {"agree": 3, "disagree": 0}, "on_each_pair's_order": {"agree": 3, "disagree": 0}, "mean_difference": 0.733, "mean_absolute_difference_as_percent_of_the_mean_size": 3.4, "mean_absolute_difference_in_changes_between_members_as_percent_of_their_mean_size": 2.6}, "PBEsol against r²SCAN+rVV10": {"on_each_member's_sign": {"agree": 3, "disagree": 0}, "on_each_pair's_order": {"agree": 3, "disagree": 0}, "mean_difference": 1.2, "mean_absolute_difference_as_percent_of_the_mean_size": 5.5, "mean_absolute_difference_in_changes_between_members_as_percent_of_their_mean_size": 0.0}, "LDA against r²SCAN+rVV10": {"on_each_member's_sign": {"agree": 3, "disagree": 0}, "on_each_pair's_order": {"agree": 3, "disagree": 0}, "mean_difference": -0.133, "mean_absolute_difference_as_percent_of_the_mean_size": 0.9, "mean_absolute_difference_in_changes_between_members_as_percent_of_their_mean_size": 13.2}, "HSE06 against r²SCAN+rVV10": {"on_each_member's_sign": {"agree": 3, "disagree": 0}, "on_each_pair's_order": {"agree": 3, "disagree": 0}, "mean_difference": 0.0, "mean_absolute_difference_as_percent_of_the_mean_size": 0.0, "mean_absolute_difference_in_changes_between_members_as_percent_of_their_mean_size": 0.0}}}, {"quantity": "the polar phase's e33, in C/m²", "methods_and_checks": ["DFT, for one domain at 0 K, from structures that the learned potential PET-MAD proposed. Each functional has its own relaxations. Signs are for an axis along the polarisation, as counted from the fluorite structure. This quantity wasn't checked against measurements in HfO2 or ZrO2."], "members": [{"member": "Hf0.5Zr0.5O2", "r²SCAN+rVV10": -0.78, "r²SCAN": -0.69, "PBEsol": -0.73, "LDA": -0.87, "HSE06": -0.67}, {"member": "HfO2", "r²SCAN+rVV10": -0.73, "r²SCAN": -0.66, "PBEsol": -0.69, "LDA": -0.8, "HSE06": -0.67}, {"member": "ZrO2", "r²SCAN+rVV10": -0.86, "r²SCAN": -0.75, "PBEsol": -0.8, "LDA": -0.95, "HSE06": -0.71}], "agreement": {"margin": 0.015, "all methods": {"on_each_member's_sign": {"agree": 3, "disagree": 0}, "on_each_pair's_order": {"agree": 2, "disagree": 0, "too_close_to_tell": 1}}, "r²SCAN against r²SCAN+rVV10": {"on_each_member's_sign": {"agree": 3, "disagree": 0}, "on_each_pair's_order": {"agree": 3, "disagree": 0}, "mean_difference": 0.09, "mean_absolute_difference_as_percent_of_the_mean_size": 11.4, "mean_absolute_difference_in_changes_between_members_as_percent_of_their_mean_size": 30.8}, "PBEsol against r²SCAN+rVV10": {"on_each_member's_sign": {"agree": 3, "disagree": 0}, "on_each_pair's_order": {"agree": 3, "disagree": 0}, "mean_difference": 0.05, "mean_absolute_difference_as_percent_of_the_mean_size": 6.3, "mean_absolute_difference_in_changes_between_members_as_percent_of_their_mean_size": 15.4}, "LDA against r²SCAN+rVV10": {"on_each_member's_sign": {"agree": 3, "disagree": 0}, "on_each_pair's_order": {"agree": 3, "disagree": 0}, "mean_difference": -0.0833, "mean_absolute_difference_as_percent_of_the_mean_size": 10.5, "mean_absolute_difference_in_changes_between_members_as_percent_of_their_mean_size": 15.4}, "HSE06 against r²SCAN+rVV10": {"on_each_member's_sign": {"agree": 3, "disagree": 0}, "on_each_pair's_order": {"agree": 2, "disagree": 0, "too_close_to_tell": 1}, "mean_difference": 0.107, "mean_absolute_difference_as_percent_of_the_mean_size": 13.5, "mean_absolute_difference_in_changes_between_members_as_percent_of_their_mean_size": 69.2}}}, {"quantity": "the polar phase's d33 with its plane clamped, in pm/V", "methods_and_checks": ["DFT, for one domain at 0 K, from structures that the learned potential PET-MAD proposed. Each functional has its own relaxations. Signs are for an axis along the polarisation, as counted from the fluorite structure. This quantity wasn't checked against measurements in HfO2 or ZrO2."], "members": [{"member": "Hf0.5Zr0.5O2", "r²SCAN+rVV10": -2.1, "r²SCAN": -1.89, "PBEsol": -2.05, "LDA": -2.31, "HSE06": -1.81}, {"member": "HfO2", "r²SCAN+rVV10": -1.87, "r²SCAN": -1.71, "PBEsol": -1.86, "LDA": -2.04, "HSE06": -1.74}, {"member": "ZrO2", "r²SCAN+rVV10": -2.38, "r²SCAN": -2.1, "PBEsol": -2.28, "LDA": -2.59, "HSE06": -1.95}], "agreement": {"margin": 0.05, "all methods": {"on_each_member's_sign": {"agree": 3, "disagree": 0}, "on_each_pair's_order": {"agree": 3, "disagree": 0}}, "r²SCAN against r²SCAN+rVV10": {"on_each_member's_sign": {"agree": 3, "disagree": 0}, "on_each_pair's_order": {"agree": 3, "disagree": 0}, "mean_difference": 0.217, "mean_absolute_difference_as_percent_of_the_mean_size": 10.2, "mean_absolute_difference_in_changes_between_members_as_percent_of_their_mean_size": 23.5}, "PBEsol against r²SCAN+rVV10": {"on_each_member's_sign": {"agree": 3, "disagree": 0}, "on_each_pair's_order": {"agree": 3, "disagree": 0}, "mean_difference": 0.0533, "mean_absolute_difference_as_percent_of_the_mean_size": 2.5, "mean_absolute_difference_in_changes_between_members_as_percent_of_their_mean_size": 17.6}, "LDA against r²SCAN+rVV10": {"on_each_member's_sign": {"agree": 3, "disagree": 0}, "on_each_pair's_order": {"agree": 3, "disagree": 0}, "mean_difference": -0.197, "mean_absolute_difference_as_percent_of_the_mean_size": 9.3, "mean_absolute_difference_in_changes_between_members_as_percent_of_their_mean_size": 7.8}, "HSE06 against r²SCAN+rVV10": {"on_each_member's_sign": {"agree": 3, "disagree": 0}, "on_each_pair's_order": {"agree": 3, "disagree": 0}, "mean_difference": 0.283, "mean_absolute_difference_as_percent_of_the_mean_size": 13.4, "mean_absolute_difference_in_changes_between_members_as_percent_of_their_mean_size": 58.8}}}, {"quantity": "the tetragonal phase's mean static permittivity", "methods_and_checks": ["DFT, for one domain at 0 K, from structures that the learned potential PET-MAD proposed. Each functional has its own relaxations. Against measurements, the static permittivity of stress-free cells in r²SCAN+rVV10 had errors of −31 to +145% (8 values) in HfO2 and its alloys and −11 to +27% (6 values) in ZrO2 and its alloys."], "members": [{"member": "Hf0.5Zr0.5O2", "note": "In every method the tetragonal cell has distorted with the cell's own period, and only 27 to 37% of the Hf and Zr that could have eight bonds keep them. That can halve its permittivity.", "r²SCAN+rVV10": 28.3, "r²SCAN": 28.6, "PBEsol": 29.0, "LDA": 27.1, "HSE06": 27.1}, {"member": "HfO2", "note": "In every method the tetragonal cell has distorted with the cell's own period, and only 23 to 33% of the Hf and Zr that could have eight bonds keep them. That can halve its permittivity. In r²SCAN+rVV10 the tetragonal cell would deform if it were wholly free, so its permittivity is only that of a held cell. The other methods weren't tested for that.", "PBEsol": 33.8, "LDA": 26.6, "HSE06": 29.3}, {"member": "ZrO2", "note": "In every method the tetragonal cell has distorted with the cell's own period, and only 30 to 43% of the Hf and Zr that could have eight bonds keep them. That can halve its permittivity.", "r²SCAN+rVV10": 30.2, "r²SCAN": 30.1, "PBEsol": 30.1, "LDA": 29.1, "HSE06": 28.4}]}, {"quantity": "the monoclinic phase's mean static permittivity", "methods_and_checks": ["DFT, for one domain at 0 K, from structures that the learned potential PET-MAD proposed. Each functional has its own relaxations. Against measurements, the static permittivity of stress-free cells in r²SCAN+rVV10 had errors of −31 to +145% (8 values) in HfO2 and its alloys and −11 to +27% (6 values) in ZrO2 and its alloys."], "members": [{"member": "Hf0.5Zr0.5O2", "r²SCAN+rVV10": 17.2, "r²SCAN": 17.7, "PBEsol": 18.2, "LDA": 17.2, "HSE06": 17.1}, {"member": "HfO2", "r²SCAN+rVV10": 16.2, "r²SCAN": 16.6, "PBEsol": 17.1, "LDA": 16.3, "HSE06": 16.0}, {"member": "ZrO2", "r²SCAN+rVV10": 18.4, "r²SCAN": 18.9, "PBEsol": 19.3, "LDA": 18.1, "HSE06": 18.2}], "agreement": {"margin": 0.2, "all methods": {"on_each_member's_sign": {"agree": 3, "disagree": 0}, "on_each_pair's_order": {"agree": 3, "disagree": 0}}, "r²SCAN against r²SCAN+rVV10": {"on_each_member's_sign": {"agree": 3, "disagree": 0}, "on_each_pair's_order": {"agree": 3, "disagree": 0}, "mean_difference": 0.467, "mean_absolute_difference_as_percent_of_the_mean_size": 2.7, "mean_absolute_difference_in_changes_between_members_as_percent_of_their_mean_size": 4.5}, "PBEsol against r²SCAN+rVV10": {"on_each_member's_sign": {"agree": 3, "disagree": 0}, "on_each_pair's_order": {"agree": 3, "disagree": 0}, "mean_difference": 0.933, "mean_absolute_difference_as_percent_of_the_mean_size": 5.4, "mean_absolute_difference_in_changes_between_members_as_percent_of_their_mean_size": 4.5}, "LDA against r²SCAN+rVV10": {"on_each_member's_sign": {"agree": 3, "disagree": 0}, "on_each_pair's_order": {"agree": 3, "disagree": 0}, "mean_difference": -0.0667, "mean_absolute_difference_as_percent_of_the_mean_size": 0.8, "mean_absolute_difference_in_changes_between_members_as_percent_of_their_mean_size": 18.2}, "HSE06 against r²SCAN+rVV10": {"on_each_member's_sign": {"agree": 3, "disagree": 0}, "on_each_pair's_order": {"agree": 3, "disagree": 0}, "mean_difference": -0.167, "mean_absolute_difference_as_percent_of_the_mean_size": 1.0, "mean_absolute_difference_in_changes_between_members_as_percent_of_their_mean_size": 4.5}}}]}